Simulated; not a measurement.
{"formula": "MgRh3Sn2", "space_group": "Cmmm", "property": "Bader charges", "method": {"name": "r²SCAN, with Bader's analysis of the density", "program": "our DFT code", "known_error": "In our tests on over 100 crystals, our DFT code's and VASP's mean charges of an element differed by 0.01 e in the median, and by about 0.3 e at most, in perchlorates, where our DFT code's match a calculation with all the electrons."}, "notes": ["Sites are numbered by element in the order of the structure's list, and are given only where an element's atoms differ by 0.05 e or more.", "A Bader charge is not an oxidation state: in a salt it's usually smaller, and in an alloy it also counts how the atoms share the space.", "Our own script averages the atoms' charges, and gives any maximum of the density on a bond between two like atoms of a non-metal or metalloid to those atoms.", "Electrons between the atoms, as in an electride, count as an atom's unless the density has a maximum there.", "The values leave out spin–orbit coupling."], "values": {"mean_charges_e": {"Mg": 1.62, "Rh": -0.93, "Sn": 0.58}, "charges_of_unlike_sites_e": {"Rh1": -1.09, "Rh2": -0.85}, "mean_basin_volumes_Å3": {"Mg": 5.3, "Rh": 19.5, "Sn": 16.4}}, "structure": {"cell": {"a": 4.301, "b": 12.975, "c": 3.454}, "sites": [["Mg", "2a", 0, 0, 0], ["Rh", "2c", 0.5, 0, 0.5], ["Rh", "4j", 0, 0.1722, 0.5], ["Sn", "4i", 0, 0.3403, 0]], "relaxed_in": "r²SCAN", "starting_structure": "a calculated one from the Alexandria database"}, "ground_state": {"method": "r²SCAN", "program": "our DFT code", "energy_above_hull_meV_per_atom": 68, "magnetic_order": "none"}, "run_times": {"this_property": ["Our DFT code, r²SCAN single point with Bader charges (6 atoms, 864 k-points): 22 s on 4 vCPUs (AMD EPYC)."]}}